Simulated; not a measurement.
{"formula": "V3Au2", "space_group": "I4/mmm", "property": "relaxed structure and formation energy", "method": {"name": "r²SCAN", "program": "our DFT code", "known_error": "On magnetic metals in our tests, it missed measured formation enthalpies by 0.08 eV per atom and volumes by 2% on average. Its competing phases and elements may have used one too. Put on one zero, their energies agreed within 0.13 meV per atom in nine of ten, but about one magnetic run in fifty ended in another state."}, "notes": ["A learned potential took the relaxation's first steps, and DFT finished it. No distortion of lower symmetry was looked for, except any that an order of spins or orbitals brings, so the crystal may be unstable against one.", "The values with spin–orbit coupling rest on a further run, with no atom moved and the spins started along c. All the others leave it out. In our tests on six compounds, our DFT code and VASP differed by 0.01 eV per atom on average in the coupling's effect on the formation energy.", "The hull is built from a list of measured and predicted phases of these elements, in the same method. Most of those were relaxed by a learned potential and then loosely by DFT, which in a few left the potential's cell as it was.", "In our tests the cohesive energies of 22 transition metals missed by 0.4 eV per atom on average, and a compound carries its elements' errors in proportion.", "The states at the Fermi level are averaged over about 0.1 eV.", "A label such as V1 counts that element's sites, in the structure's order.", "The formation energy is relative to bcc V and fcc Au.", "Our list of phases has no other structure of this formula, so none was compared.", "r²SCAN can give a metal moments that are too large, or that the real one lacks, and can choose the wrong order."], "structure": {"cell": {"a": 3.114, "c": 15.664}, "sites": [["V", "2a", 0, 0, 0], ["V", "4e", 0, 0, 0.4126], ["Au", "4e", 0, 0, 0.1897]], "relaxed_in": "r²SCAN", "before_relaxation": {"source": "a calculated one from the Open Quantum Materials Database", "space_group": "I4/mmm", "cell": {"a": 3.061, "c": 15.989}, "sites": [["V", "2a", 0, 0, 0], ["V", "4e", 0, 0, 0.4161], ["Au", "4e", 0, 0, 0.1876]]}}, "values": {"formation_energy_eV_per_atom": -0.122, "energy_above_hull_meV_per_atom": 16, "cohesive_energy_eV_per_atom": 4.29, "band_gap_eV": 0.0, "states_at_fermi_level_per_eV_per_atom": 0.68, "unenhanced_sommerfeld_coefficient_mJ_per_K2_per_mol_of_atoms": 1.6, "density_g_per_cm3": 11.96, "volume_Å3_per_atom": 15.18, "magnetic_order": "antiferromagnetic", "kind_of_order_is_decided_in_this_method": true, "net_moment_μB_per_formula_unit": 0.0, "formation_energy_with_spin_orbit_eV_per_atom": -0.138, "band_gap_with_spin_orbit_eV": 0.0, "states_at_fermi_level_with_spin_orbit_per_eV_per_atom": 0.68, "dimensions_of_bonding": 3, "is_polar": false, "nearest_neighbours_Å": {"V–V": 2.59, "V–Au": 2.72}, "neighbours": {"V1": "12 V (8 at 2.59 and 4 at 3.11 Å) and 2 Au at 2.97 Å", "V2": "9 V (4 at 2.59, 1 at 2.74 and 4 at 3.11 Å) and 4 Au at 2.72 Å", "Au": "5 V (4 at 2.72 and 1 at 2.97 Å) and 8 Au (4 at 2.90 and 4 at 3.11 Å)"}, "lowest_mixture_of_other_formulas": [{"formula": "V3Au", "space_group": "Pm-3n", "share_of_atoms": 0.64, "formation_energy_eV_per_atom": -0.121, "structure_is_from": "the Materials Project"}, {"formula": "VAu2", "space_group": "Immm", "share_of_atoms": 0.36, "formation_energy_eV_per_atom": -0.168, "structure_is_from": "the Materials Project"}], "energy_above_that_mixture_meV_per_atom": 16}, "notes_on_the_results": {"notes": ["The relaxed crystal is itself among the listed phases, one built by analogy with a form of Nb₃Au₂."]}, "run_times": {"relaxation_and_ground_state": ["The learned potential PET-OMat, first guess at the structure, which DFT may not use (5 atoms): 9 s on 4 vCPUs (Intel Xeon).", "Our DFT code, r²SCAN single point (5 atoms, 128 k-points, spin-polarised): 12 s on 4 vCPUs (AMD EPYC).", "Our DFT code, r²SCAN relaxation, 4 runs (5 atoms): from 14 s (1,152 k-points, 5 steps) to 26 s (576 k-points, spin-polarised, 6 steps) on 4 vCPUs (AMD EPYC), summing to 84 s.", "Our DFT code, r²SCAN relaxation, 2 runs (spin-polarised): 11 s (5 atoms, 1,152 k-points, 6 steps) and 25 s (10 atoms, 280 k-points, 7 steps) on 16 vCPUs (AMD EPYC).", "Our DFT code, r²SCAN single point, 11 runs: from 5 s (5 atoms, 675 k-points, light settings) to 40 s (10 atoms, 392 k-points, spin-polarised, light settings) on 4 vCPUs (AMD EPYC), summing to 2.7 min.", "Our DFT code, r²SCAN single point, 6 runs (10 atoms, spin-polarised): from 12 s (400 k-points, light settings) to 19 s (576 k-points) on 16 vCPUs (AMD EPYC), summing to 91 s.", "Our DFT code, r²SCAN single point with band energies (10 atoms, 576 k-points, bands at 262 k-points, spin-polarised): 25 s on 16 vCPUs (AMD EPYC).", "Our DFT code, r²SCAN single point with density of states (10 atoms, 189 k-points, 1,512-point k-mesh for the density of states, spin-polarised): 14 s on 16 vCPUs (AMD EPYC).", "Our DFT code, r²SCAN+SOC single point with density of states (10 atoms, 189 k-points, 1,512-point k-mesh for the density of states): 4.0 min on 16 vCPUs (AMD EPYC).", "Together these used 2.1 vCPU-hours."]}}